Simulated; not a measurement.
{"formula": "Ba3Fe2PtO9", "space_group": "P6_3mc", "property": "orbital make-up of the electronic states", "method": {"name": "r²SCAN+U (U = 2.5 eV on Fe), with Löwdin's projections of the states", "program": "our DFT code", "known_error": "In our tests on eleven compounds of Cr to Ni, VASP's U, which acts on other orbitals than our DFT code's, gave the d states 1 to 9 points more of the valence edge, in one made the lowest empty state another band's, and moved the d states' centre up by up to 0.4 eV and the anion's p down by up to 0.6 in the five where those were compared, while another choice of orbitals often changes a share by 10 to 60% of itself."}, "notes": ["Our DFT code projects the states on free atoms' orbitals, made orthogonal by Löwdin's method, and our own script averages over energy, so counts and shares are approximate.", "A shell's centre is the mean energy of the middle 80% of its filled states, over all its element's atoms, and its marks are the means around their 10% and 90% points. Its count includes its share of the bonds, so a formally empty shell has one too.", "What a shell has below the lowest energy that is counted, as in the 2s bands of N, O and F, is left out, so its count can be short.", "Energies are from the valence-band top, and states are counted down to −12 eV, or −17 for Ba 5p. A shell may have gaps between its marks, so its centre is a mean and needn't be a level. Weight in a distant band can pull a mark far out, and the centre too.", "The U lowers the filled states of the shell that it acts on and raises the empty ones, so these figures depend on its size.", "The shares of the highest filled and the lowest empty state are means over any states that are degenerate with them. Those within 0.3 eV can differ, since a flatter band nearby can outweigh that state.", "The rest of the states lies in shells that aren't named, such as most elements' outer s, or in no orbital, as between the atoms. Most metals' empty p shells aren't projected on, so their neighbours' counts and shares take in part of that weight.", "The empty d shell of Ba is projected on for the shares, and not for the counts.", "The d shell of Ba is wide enough to take in part of the neighbours' states, so its weight in the filled states can be too high.", "These states are calculated without spin–orbit coupling, which would split Ba 5p and Pt 5d, and could mix or swap the make-up of the band edges.", "The remaining notes are on the crystal's structure and ground state.", "The ground state's band edges weren't searched for again with spin–orbit coupling, so its gap with that may be too wide. The ground state's two gaps alone don't show whether spin–orbit coupling has inverted the bands.", "In our tests on oxides, the gap in r²SCAN with a U missed measured ones by 0.5 eV on average, and was about as often too wide as too narrow.", "r²SCAN+U can choose the wrong magnetic order, or give one to a crystal that really has none."], "caution": "The crystal's structure or ground state is in some doubt; see the notes after the results.", "values": {"filled_shells": {"Ba 5p": {"electrons_per_atom": 5.9, "centre_eV": -10.87, "lower_mark_eV": -11.2, "upper_mark_eV": -9.5}, "Fe 3d": {"electrons_per_atom": 5.7, "centre_eV": -5.88, "lower_mark_eV": -7.4, "upper_mark_eV": -2.2}, "Pt 5d": {"electrons_per_atom": 7.5, "centre_eV": -4.08, "lower_mark_eV": -6.5, "upper_mark_eV": -0.3}, "O 2p": {"electrons_per_atom": 5.1, "centre_eV": -2.74, "lower_mark_eV": -6.0, "upper_mark_eV": -0.8}}, "shares_within_0.3_eV_of_the_valence_band_top_percent": {"O 2p": 61, "Pt 5d": 30, "Fe 3d": 4, "Ba 5d": 3, "the rest": 3}, "shares_within_0.3_eV_of_the_conduction_band_bottom_percent": {"O 2p": 60, "Fe 3d": 21, "Pt 5d": 11, "Ba 5d": 2, "the rest": 6}, "shares_of_the_highest_filled_state_percent": {"O 2p": 63, "Pt 5d": 30, "Fe 3d": 3, "Ba 5d": 3, "the rest": 2}, "shares_of_the_lowest_empty_state_percent": {"O 2p": 58, "Fe 3d": 19, "Pt 5d": 14, "Ba 5d": 2, "the rest": 8}}, "structure": {"cell": {"a": 5.699, "c": 14.095}, "sites": [["Ba", "2a", 0, 0, 0], ["Ba", "2b", "1/3", "2/3", 0.1617], ["Ba", "2b", "1/3", "2/3", 0.8377], ["Fe", "2a", 0, 0, 0.2518], ["Fe", "2b", "1/3", "2/3", 0.5978], ["Pt", "2b", "1/3", "2/3", 0.4081], ["O", "6c", 0.1655, 0.8345, 0.3262], ["O", "6c", 0.1719, 0.8281, 0.6647], ["O", "6c", 0.483, 0.517, 0.5021]], "relaxed_in": "r²SCAN+U (U = 2.5 eV on Fe)", "starting_structure": "a guess, made by putting other elements into another crystal's structure, and relaxing or resizing it with learned potentials"}, "ground_state": {"method": "r²SCAN+U", "program": "our DFT code", "energy_above_hull_meV_per_atom": 0, "magnetic_order": "antiferromagnetic"}, "notes_on_the_results": {"notes": ["The highest energy at which Ba 5p holds most of the states is −10.51 eV, and the next band begins 3.05 eV above that.", "The remaining notes are on the crystal's structure and ground state.", "The electrons with a U may settle in several states, and this is the lowest that a search found in this cell."]}, "run_times": {"this_property": ["Our DFT code, r²SCAN+U single point with density of states, 2 runs (30 atoms, 108 k-points, 484-point k-mesh for the density of states, spin-polarised): 2.8 to 2.9 min each on 16 vCPUs (AMD EPYC).", "Of these, the runs added for the analysis of the shells (methods run: r²SCAN+U) used 46 vCPU-minutes.", "Of these, the runs added for the analysis of the band edges (methods run: r²SCAN+U) used 45 vCPU-minutes.", "A calculation may also rest on runs that weren't added for it."]}}